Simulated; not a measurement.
{"formula": "VGe2", "space_group": "I4/mcm", "property": "Bader charges", "method": {"name": "r²SCAN, with Bader's analysis of the density", "program": "our DFT code", "known_error": "In our tests on over 100 crystals, our DFT code's and VASP's mean charges of an element differed by 0.01 e in the median, and by about 0.3 e at most, in perchlorates, where our DFT code's match a calculation with all the electrons."}, "notes": ["A Bader charge is not an oxidation state: in a salt it's usually smaller, and in an alloy it also counts how the atoms share the space.", "Our own script averages the atoms' charges, and gives any maximum of the density on a bond between two like atoms of a non-metal or metalloid to those atoms.", "Electrons between the atoms, as in an electride, count as an atom's unless the density has a maximum there."], "caution": "The crystal's structure or ground state is in some doubt; see the notes after the results.", "structure": {"cell": {"a": 6.149, "c": 5.068}, "sites": [["V", "4a", 0, 0, 0.25], ["Ge", "8h", 0.1573, 0.6573, 0]], "relaxed_in": "r²SCAN", "starting_structure": "a calculated one from the Alexandria database"}, "values": {"mean_charges_e": {"V": 0.82, "Ge": -0.41}, "mean_basin_volumes_Å3": {"V": 10.7, "Ge": 18.6}}, "ground_state": {"method": "r²SCAN", "program": "our DFT code", "energy_above_hull_meV_per_atom": 157, "magnetic_order": "antiferromagnetic"}, "notes_on_the_results": {"notes": ["The remaining notes are on the crystal's structure and ground state.", "Another structure of this formula, one from the Materials Project in space group P6_222, lies 62 meV per atom below the crystal.", "Only some starts reach its moments, and DFT often gives such a metal moments that the real one lacks, so this one's may not be real."]}, "run_times": {"this_property": ["Our DFT code, r²SCAN single point with Bader charges (12 atoms, 448 k-points, spin-polarised): 24 s on 16 vCPUs (AMD EPYC)."]}}